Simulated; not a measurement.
{"material": "amorphous Hf₇₄Sr₂₆ oxide", "nominal_atomic_percent": {"Hf": 27.01, "O": 63.5, "Sr": 9.49}, "how_its_cells_were_made": "The learned potential PET-MAD-S 1.6 cooled 6 melts of about 100 atoms (starting temperature 4300 to 4500 K) at 94 to 99 K/ps, with its pressure corrected to DFT's, to 45% of their starting temperature, and then to 300 K in a few ps. VASP, in r²SCAN+rVV10 without spin, then relaxed each glass's atoms and volume at 0 K. Springs kept the hot anions from pairing. So fast a quench leaves more disorder than a real glass has, and the composition may really crystallise or unmix.", "cells": 6, "density": {"method": "The volume that VASP's r²SCAN+rVV10 gave after the learned potential's quench.", "known_error": "It was 4% from the measured density (root mean square) in 45 oxide glasses and dense films.", "g_per_cm3": 8.08}, "thermal_conductivity": {"method": "Calculated by the harmonic theory of Allen and Feldman, in r²SCAN+rVV10 without spin, by our plane-wave PAW DFT code. That relaxed each cell's atoms again at its volume, to 0.003 eV/Å, and found its force constants by perturbation theory, at 500 eV and Γ. They were interpolated to 4×4×4 wavevectors, with the long-ranged forces of the Born charges. A mode's diffusivity sums its couplings to the others by the heat flux, and we gave that sum's delta function a Gaussian's standard deviation of 0.98 to 1.1 meV, which is four spacings of the lower half of the modes. The modes have Bose–Einstein statistics, and the structure is frozen at every temperature. Anharmonicity, the long free paths of sound waves, any electrons' heat and a film's interfaces are left out.", "known_error": "It usually reads low, and it failed its check on films. For about 55 bulk oxide glasses at room temperature, it gave a median 0.8 of the measured value, and 0.65 to 1.1 for eight in ten. About a quarter of those were measured as diffusivities, which we multiplied by our own heat capacities. For 19 oxide and nitride films the median was 0.8 too, but that range was 0.5 to 1.6, and it predicted the changes between one laboratory's films no better than assuming none. In–Zn and In–Ga–Zn oxides read 0.45 to 0.75, and no oxide of Hf or Zr could be checked. Other temperatures are nearly unchecked, and the cold values can be much lower still, as Si₃N₄'s was at 100 K.", "numerical_tests": "In tests on three to fourteen oxide cells each, other k-points, a higher cutoff or HSE06 moved the value at 300 K by under 2%. Twice the atoms moved Al₂O₃'s by 2%, and SiO₂'s by −1 ± 8%. VASP's force constants, with our own sum, agreed within 3% in two cells.", "at_300_k_w_per_m_k": 0.734, "its_standard_error_over_the_cells": 0.01, "by_cell_at_300_k_w_per_m_k": {"1": 0.749, "2": 0.733, "3": 0.732, "4": 0.762, "5": 0.742, "6": 0.688}, "thermal_diffusivity_at_300_k_mm2_per_s": 0.311, "by_temperature_w_per_m_k": {"100 K": 0.392, "150 K": 0.523, "200 K": 0.618, "250 K": 0.686, "300 K": 0.734, "400 K": 0.793, "500 K": 0.826, "600 K": 0.845}}, "minimum_thermal_conductivity": {"method": "Cahill and Pohl's formula, for comparison, with the speeds of sound from Voigt's averages of VASP's r²SCAN+rVV10 elastic constants. For those a learned potential proposed how the ions follow a strain.", "known_error": "For about 75 oxides and nitrides, the value at 300 K was a median 1.0 times the measured one, and 0.7 to 1.6 for eight in ten. Such cells' Young's moduli average about a fifth under the measured ones, so the speeds are probably a tenth low.", "longitudinal_and_transverse_speeds_km_per_s": [4.48, 2.35], "at_300_k_w_per_m_k": 0.82, "at_high_temperature_w_per_m_k": 0.89}, "thermodynamics": {"method": "Our harmonic sums over the same r²SCAN+rVV10 modes of our DFT code, at constant volume.", "known_error": "They weren't checked against measurements. They leave out anharmonicity, expansion, the glass transition and the configurational entropy.", "heat_capacity_j_per_g_k": {"100 K": 0.133, "150 K": 0.191, "200 K": 0.236, "250 K": 0.268, "300 K": 0.292, "400 K": 0.322, "500 K": 0.338, "600 K": 0.348}, "vibrational_entropy_at_300_k_j_per_k_and_mole_of_atoms": 22.0, "zero_point_energy_mev_per_atom": 63.0}, "vibrations": {"method": "Our sums over the same harmonic r²SCAN+rVV10 modes and Allen–Feldman diffusivities of our DFT code, with the cells pooled. A participation ratio is 1 where all atoms share a mode's energy equally.", "known_error": "They weren't checked against measurements. In four cells of various glasses, VASP's wavenumbers agreed within about 5 cm⁻¹ (root mean square). So small a cell describes the lowest band poorly, and overstates a localised mode's participation ratio.", "columns": ["per cent of the modes", "their mean diffusivity in mm²/s", "per cent of the conductivity at 300 K", "their mean participation ratio at Γ", "per cent of the infrared intensity at Γ, by the Born charges of every cell"], "by_wavenumber_per_cm": {"0 to 50": [2.3, 0.711, 6.7, 0.2, 0.1], "50 to 100": [9.6, 0.443, 17.3, 0.25, 0.7], "100 to 150": [12.0, 0.371, 17.8, 0.27, 1.8], "150 to 200": [9.9, 0.304, 11.7, 0.32, 3.4], "200 to 250": [8.4, 0.222, 6.9, 0.34, 6.0], "250 to 300": [6.5, 0.235, 5.4, 0.29, 11.8], "300 to 350": [6.4, 0.25, 5.4, 0.29, 15.6], "350 to 400": [6.7, 0.283, 6.0, 0.3, 16.2], "400 to 450": [6.9, 0.29, 5.9, 0.3, 12.0], "450 to 500": [6.5, 0.273, 4.9, 0.29, 9.6], "500 to 550": [6.2, 0.274, 4.3, 0.27, 7.9], "550 to 600": [5.7, 0.262, 3.4, 0.26, 6.2], "600 to 650": [3.8, 0.215, 1.7, 0.22, 3.8], "650 to 700": [2.8, 0.25, 1.3, 0.24, 1.4], "700 to 750": [3.3, 0.183, 1.0, 0.2, 1.7], "750 to 800": [2.1, 0.086, 0.3, 0.09, 1.1], "800 to 850": [0.8, 0.04, 0.0, 0.04, 0.7]}}, "dielectric_response": {"method": "Perturbation theory in r²SCAN+rVV10 by our DFT code, on a shifted 2×2×2 mesh, with the ions' part from the harmonic modes at Γ. One soft mode can dominate that part in a cell, so these are medians over every cell.", "known_error": "These weren't themselves checked against measurements. In 356 oxide cells both constants were a median 2% above those of a method in VASP, whose static constant erred by about 25% against measured oxides. That one was 1.6 to 1.8 times too high for five of nine films with much La or Zr, and only 0.4 to 0.6 of the four highest measured constants, those of Nb₂O₅, SrTa₂O₆, LaLuO₃ and a bismuth borate.", "electronic_dielectric_constant": 3.97, "static_dielectric_constant": 16.5, "mean_born_charges_e": {"Hf": 4.72, "O": -2.4, "Sr": 2.61}}, "run_times": ["r²SCAN+rVV10 relaxation, perturbation theory with a field and Allen–Feldman sums in our DFT code, 6 runs (99 to 101 atoms): 824 to 1,095 s each on 16 vCPUs (AMD EPYC)."]}